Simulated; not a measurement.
{"formula": "BaErFe4O7", "space_group": "C2", "property": "effective masses", "method": {"name": "r²SCAN+U without spin–orbit coupling or phonons, as the bare bands' conductivity masses, averaged over each edge's carriers at 300 K", "program": "Our DFT code and BoltzTraP2 26.3.1"}, "notes": ["A carrier's mass is the harmonic mean over directions.", "The distance to the next band is the least at one k-point, among the states within 0.1 eV of the edge.", "Real 4f levels, which are left out, can lie within the gap, and then take the place of a band edge.", "The moments are held in their order, which a real crystal may have lost at 300 K. Another order, even of nearly the same energy, can halve or double a heavy mass.", "These masses can depend strongly on the U, and with the same U two codes differed by a quarter in one of our tests. Real carriers in such a crystal may hop as small polarons, which are left out.", "The remaining notes are on the crystal's structure and ground state.", "Er is calculated as trivalent, with its 4f electrons held in the core, so their moment and levels are left out. Its PAW file is pslibrary's, regenerated with an added f projector that was set by agreement with VASP.", "In our tests on oxides, the gap in r²SCAN with a U missed measured ones by 0.5 eV on average, and was about as often too wide as too narrow.", "r²SCAN+U can choose the wrong magnetic order, or give one to a crystal that really has none.", "With a U, an order of the d orbitals can distort a crystal far more than it really does."], "caution": "Some of these results are doubtful; see the notes after them.", "structure": {"cell": {"a": 8.521, "b": 9.357, "c": 6.022, "beta": 132.42}, "sites": [["Ba", "2a", 0, 0, 0], ["Er", "2b", 0, 0.7479, 0.5], ["Fe", "4c", 0.0233, 0.354, 0.7465], ["Fe", "4c", 0.2452, 0.6123, 0.2606], ["O", "2a", 0, 0.4788, 0], ["O", "2b", 0, 0.5038, 0.5], ["O", "2b", 0, 0.9839, 0.5], ["O", "4c", 0.2001, 0.2235, 0.4104], ["O", "4c", 0.2004, 0.7703, 0.9988]], "relaxed_in": "r²SCAN+U (U = 2.5 eV on Fe)", "starting_structure": "a calculated one from the Materials Project"}, "values": {"electron_mass_mₑ": 12, "electron_masses_by_direction_mₑ": {"along b": 9.8, "at 17° from c": 11, "at 17° from the normal to the bc plane": 19}, "electron_density_of_states_mass_mₑ": 7.5, "effective_density_of_conduction_states_at_300_K_per_cm3": 5.1e+20, "distance_to_the_next_conduction_band_of_its_spin_eV": 0.52, "hole_mass_mₑ": 5.6, "hole_masses_by_direction_mₑ": {"at 17° from the normal to the ab plane": 4.2, "at 17° from a": 5.8, "along b": 7.8}, "hole_density_of_states_mass_mₑ": 4.4, "effective_density_of_valence_states_at_300_K_per_cm3": 2.3e+20, "distance_to_the_next_valence_band_of_its_spin_eV": 0.09}, "ground_state": {"method": "r²SCAN+U", "program": "our DFT code", "energy_above_hull_meV_per_atom": 47, "magnetic_order_without_4f_moments": "antiferromagnetic"}, "notes_on_the_results": {"notes": ["The magnetic cell is twice as large as the crystal's primitive cell. That folds the bands, so the next band can be the same one, brought from another wavevector.", "The remaining notes are on the crystal's structure and ground state.", "The crystal's relaxation began in space group I-4 with 13 atoms in the primitive cell, and didn't keep that symmetry.", "The lowest calculated mixture of competing phases rests on the fitted energy of Fe, with which that metal's compounds are usually off by 0.1 eV for each of its atoms, and seldom by over 0.3. Alloys and other metal-rich compounds of Fe are left out in r²SCAN+U, and one of them might lower the mixture."], "on_the_method": {"known_error": "We have no test on magnets or on bands as narrow as its electrons' and holes', whose masses depend strongly on the functional and the U, and whose real carriers often hop as small polarons."}}, "run_times": {"this_property": ["Our DFT code, r²SCAN+U single point with band energies, 4 runs (26 atoms, 108 k-points, spin-polarised): from 45 s (bands at 48 k-points) to 4.3 min (bands at 320 k-points) on 16 vCPUs (AMD EPYC), summing to 11 min.", "BoltzTraP2, band interpolation and Boltzmann transport (26 atoms, 8 bands, 268 irreducible k-points): 4 s on 4 vCPUs (Intel Xeon).", "Together these used 3.0 vCPU-hours."]}}